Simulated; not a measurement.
{"formula": "Rb2Cu2GeCl6", "space_group": "C2/m", "property": "electric field gradients and quadrupole couplings", "method": {"name": "r²SCAN+rVV10", "program": "dft", "known_error": "In our tests on 74 crystals, 83 quadrupole couplings of various elements lay typically 10% from the measured ones, and within 25% four times in five, though small ones can be far off."}, "notes": ["The gradients are for atoms at rest. Vzz is the tensor's principal value of largest size. A coupling is the size of eQVzz/h, for the isotope's tabulated quadrupole moment Q (Stone, IAEA, INDC(NDS)-0833, 2021). A site's number counts its element's sites in the structure's order.", "The remaining notes are on the crystal's structure and ground state.", "r²SCAN binds monovalent Cu in halides too weakly against divalent Cu and the metal, by 0.3 to 0.5 eV for each Cu atom in our tests against measurement. So it makes the real CuCl, CuBr and CuI unstable, and halides with less Cu too stable.", "r²SCAN+rVV10 puts Cu's and Ag's filled d levels too high, so such a compound's gap is typically 1 to 2 eV too narrow, and can close."], "caution": "Some of these results are doubtful; see the notes after them.", "values": {"sites": {"Rb": {"Vzz_1e21_V_per_m2": -0.83, "asymmetry": 0.65, "isotope": "87Rb", "quadrupole_coupling_size_MHz": 2.68, "highest_NQR_line_MHz": 1.43}, "Cu": {"Vzz_1e21_V_per_m2": 11.2, "asymmetry": 0.0, "Vzz_axis": "at 85° to its shortest bond (to Cl)", "isotope": "63Cu", "quadrupole_coupling_size_MHz": 59.8, "highest_NQR_line_MHz": 29.9}, "Ge": {"Vzz_1e21_V_per_m2": -1.12, "asymmetry": 0.85, "isotope": "73Ge", "quadrupole_coupling_size_MHz": 5.32, "highest_NQR_line_MHz": 0.833}, "Cl1": {"Vzz_1e21_V_per_m2": 12.9, "asymmetry": 0.06, "isotope": "35Cl", "quadrupole_coupling_size_MHz": 25.5, "highest_NQR_line_MHz": 12.8}, "Cl2": {"Vzz_1e21_V_per_m2": 9.94, "asymmetry": 0.46, "isotope": "35Cl", "quadrupole_coupling_size_MHz": 19.6, "highest_NQR_line_MHz": 10.2}}}, "structure": {"cell": {"a": 12.587, "b": 7.277, "c": 7.361, "beta": 120.84}, "sites": [["Rb", "4i", 0.2328, 0, 0.7129], ["Cu", "4i", 0.446, 0, 0.2969], ["Ge", "2a", 0, 0, 0], ["Cl", "4i", 0.2433, 0, 0.1708], ["Cl", "8j", 0.0416, 0.2449, 0.295]], "relaxed_in": "r²SCAN+rVV10", "starting_structure": "a calculated one from the Alexandria database"}, "ground_state": {"method": "r²SCAN+rVV10", "program": "dft", "energy_above_hull_meV_per_atom": 88, "magnetic_order": "none"}, "notes_on_the_results": {"notes": ["By Löwdin's projections, Cu's d orbitals hold 9.84 electrons, and dxy + dx²−y² − (dxz + dyz)/2 − dz² is +0.02, with z along the axis of Vzz. These counts move charge from anions to cations, so they compare only between sites with like neighbours, and to about 0.03 electron. A positive imbalance makes Vzz more positive, but uneven p orbitals, which aren't counted, often outweigh it.", "Where the asymmetry is near 1, Vzz's sign and axis say little."]}, "run_times": {"this_property": ["r²SCAN+rVV10 single point with electric field gradients (11 atoms, 5×5×5 k-mesh): 5 s on 16 vCPUs (AMD EPYC).", "r²SCAN+rVV10 single point (11 atoms, 5×5×5 k-mesh): 6 s on 16 vCPUs (AMD EPYC).", "Together these used 2.9 vCPU-minutes."]}}